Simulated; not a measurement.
{"material": "amorphous Si₇₈B₂₂ oxynitride with 12% N", "family": "silicate glasses and oxynitrides", "design": {"base": "Si", "second": "B", "second_percent": 22, "third": null, "third_percent": 0, "fourth": null, "fourth_percent": 0, "nitrogen": 12}, "nominal_atomic_percent": {"B": 7.91, "N": 7.69, "O": 56.38, "Si": 28.03}, "method": "One cell of this glass, which learned potentials quenched from the melt and DFT then relaxed. One cell's values scatter about the glass's. Springs kept the hot anions from pairing. So fast a quench leaves more disorder than a real glass has, and the composition may really crystallise or unmix. VASP then calculated the cells in r²SCAN+rVV10 at one k-point, without spin. A cell counts as relaxed if no force is over 0.15 eV/Å. A learned potential proposes how the ions follow a strain or a field, and directions in which it slides are pinned. That can leave one cell's modulus a fifth too high. The moduli are Voigt's averages, an upper bound. Neighbours are counted within 1.32 times the cation's usual distance to its three nearest anions, and their means are over the cations. The mean bond length averages each kind of bond's median. The formation energy is from the elements' crystals and molecules, whose runs had their own cutoff and k-meshes, with no correction. The electrons' responses are plain r²SCAN's. The spectrum is of independent electrons on a finer mesh, with the empty bands raised by HSE06's shift. Tauc's line is fitted where α is 30,000 to 200,000 per cm, and no gap is given where it ends well below the cells' lowest transitions. The index is at 633 nm, from ε∞ in a finite field, with that spectrum's dispersion.", "check_against_measurements": {"summary": "Against measurements on dense films and bulk glasses of oxides and oxynitrides, this method's mean error, and its root-mean-square error in a change, were: density 1% low and 5% (45 cases); Young's modulus 18% low and 21% (29 cases); index 1% high and 3% (34 cases); dielectric constant κ 3% low and 37% (76 cases); Tauc gap 13% low and 23% (31 cases, and 1 with no value). Over amorphous materials of all sorts, they were 1% high and 2% for 50 bond lengths, and 1% high and 13% for 53 coordination numbers. No formation energy or thermal conductivity was compared.", "properties": {"density": {"bar": "met", "least_change_taken_as_resolved": "12%"}, "Young's modulus": {"bar": "missed, with an error in a change of 21% (23% among films), against a bar of 11% and 64% for predicting no change", "least_change_taken_as_resolved": "26%"}, "refractive index": {"bar": "missed, with an error in a change of 4.1% among films, against a bar of 3.5% and 19% for predicting no change", "least_change_taken_as_resolved": "7%"}, "dielectric constant κ": {"bar": "missed, with an error in a change of 37% (45% among films), against a bar of 15% and 90% for predicting no change", "least_change_taken_as_resolved": "57%"}, "Tauc gap": {"bar": "missed, with an error in a change of 23%, against a bar of 9% and 39% for predicting no change", "least_change_taken_as_resolved": "26%"}, "mean bond length": {"bar": "missed, with an error in a change of 2.7% among films, against a bar of 2% and 22% for predicting no change", "least_change_taken_as_resolved": "4%"}, "mean coordination number": {"bar": "missed, with an error in a change of 13% (15% among films), against a bar of 10% and 69% for predicting no change", "least_change_taken_as_resolved": "17%"}}}, "caution": "Some of these results are doubtful; see the notes after them.", "atoms_in_the_cell": {"B": 9, "N": 7, "O": 57, "Si": 27}, "density_g_per_cm3": 2.343, "youngs_modulus_gpa": 84.398, "mean_coordination": 3.75, "mean_bond_length_angstrom": 1.585, "formation_energy_ev_per_atom": -2.649, "bulk_modulus_gpa": 45.546, "shear_modulus_gpa": 35.427, "failures": [], "structure_from_the_learned_potential": {"cubic_cell_side_angstrom": 10.984, "positions_angstrom": {"B": [[8.64, 1.914, 6.36], [9.914, 2.329, 8.311], [9.834, 7.084, 6.439], [6.712, 9.838, 2.048], [9.323, 0.225, 9.337], [1.811, 0.152, 1.533], [3.591, 9.128, 10.573], [3.372, 2.779, 3.544], [5.45, 2.156, 3.364]], "N": [[6.819, 8.592, 1.264], [2.623, 6.484, 9.498], [3.984, 8.027, 0.439], [7.332, 1.441, 6.808], [4.055, 5.053, 10.97], [5.24, 4.972, 8.803], [8.372, 2.817, 5.261]], "O": [[4.163, 1.793, 3.052], [0.295, 7.94, 8.917], [5.116, 1.72, 0.186], [6.441, 6.81, 7.196], [10.133, 10.242, 9.852], [2.316, 8.107, 7.205], [2.075, 5.708, 3.954], [3.852, 2.113, 7.053], [10.836, 7.442, 5.587], [6.817, 9.57, 7.007], [7.794, 1.5, 0.607], [5.351, 9.979, 2.322], [1.531, 0.009, 2.853], [5.726, 2.188, 4.694], [6.431, 6.448, 10.782], [1.237, 10.303, 0.614], [10.751, 3.476, 4.388], [9.209, 1.955, 2.809], [6.508, 8.01, 4.922], [6.356, 2.516, 2.426], [6.284, 4.135, 6.449], [8.114, 10.86, 8.836], [10.061, 5.884, 9.81], [3.312, 10.54, 7.147], [9.795, 1.518, 9.386], [2.644, 9.083, 9.595], [10.646, 8.264, 0.421], [8.538, 7.897, 10.08], [9.981, 5.957, 7.181], [2.128, 2.559, 4.003], [6.603, 3.839, 0.109], [0.241, 0.976, 4.889], [7.585, 10.746, 2.544], [1.707, 9.815, 5.229], [7.877, 4.977, 8.42], [2.69, 1.071, 1.037], [5.49, 0.381, 8.342], [9.801, 1.769, 7.049], [2.096, 6.337, 1.341], [8.72, 7.881, 6.466], [4.051, 8.774, 5.289], [4.749, 7.548, 2.931], [4.535, 6.219, 5.023], [0.852, 7.8, 3.17], [8.53, 6.359, 1.251], [3.114, 4.512, 6.109], [3.967, 4.02, 3.638], [9.265, 7.237, 3.548], [10.141, 3.653, 8.476], [1.324, 2.724, 6.517], [3.232, 1.152, 9.368], [4.263, 10.283, 10.834], [10.872, 5.531, 2.342], [8.654, 4.577, 3.21], [9.812, 10.823, 1.337], [2.645, 3.915, 8.563], [10.394, 9.676, 4.055]], "Si": [[3.802, 0.85, 10.857], [6.748, 2.727, 5.786], [0.857, 2.457, 4.985], [4.969, 7.685, 4.534], [3.407, 5.144, 4.663], [6.438, 2.39, 0.802], [0.746, 10.6, 4.212], [9.495, 5.12, 8.483], [10.143, 7.502, 10.028], [5.111, 8.473, 1.651], [6.455, 5.242, 7.645], [1.263, 6.31, 2.694], [10.692, 9.905, 0.346], [3.565, 5.053, 9.252], [9.234, 3.205, 3.871], [1.931, 7.866, 8.764], [10.543, 8.067, 4.115], [3.968, 0.769, 7.968], [5.702, 5.043, 10.486], [7.122, 8.082, 6.435], [6.949, 0.055, 7.723], [9.312, 5.921, 2.58], [3.185, 6.516, 0.186], [8.619, 0.802, 1.844], [2.849, 9.299, 6.228], [7.624, 7.379, 0.365], [2.732, 3.292, 7.072]]}}, "structure_relaxed_by_dft": {"cubic_cell_side_angstrom": 10.976, "positions_angstrom": {"B": [[8.634, 1.91, 6.357], [9.916, 2.322, 8.306], [9.832, 7.08, 6.442], [6.713, 9.841, 2.048], [9.32, 0.213, 9.335], [1.818, 0.148, 1.544], [3.583, 9.129, 10.559], [3.359, 2.775, 3.532], [5.434, 2.138, 3.362]], "N": [[6.814, 8.601, 1.249], [2.63, 6.484, 9.491], [3.976, 8.034, 0.438], [7.327, 1.429, 6.811], [4.057, 5.054, 10.967], [5.245, 4.955, 8.802], [8.353, 2.808, 5.253]], "O": [[4.143, 1.777, 3.052], [0.297, 7.927, 8.906], [5.109, 1.736, 0.166], [6.432, 6.793, 7.189], [10.144, 10.222, 9.842], [2.324, 8.097, 7.193], [2.078, 5.712, 3.949], [3.859, 2.114, 7.044], [10.829, 7.451, 5.585], [6.801, 9.552, 7.025], [7.784, 1.487, 0.606], [5.345, 9.988, 2.324], [1.547, 0.012, 2.866], [5.71, 2.16, 4.693], [6.424, 6.453, 10.773], [1.249, 10.267, 0.639], [10.729, 3.491, 4.398], [9.208, 1.962, 2.804], [6.516, 8.007, 4.923], [6.337, 2.511, 2.421], [6.275, 4.125, 6.434], [8.1, 10.84, 8.855], [10.047, 5.876, 9.807], [3.315, 10.534, 7.13], [9.794, 1.505, 9.378], [2.633, 9.08, 9.583], [10.639, 8.246, 0.426], [8.531, 7.897, 10.06], [9.983, 5.946, 7.176], [2.114, 2.582, 3.996], [6.616, 3.842, 0.11], [0.233, 0.987, 4.879], [7.596, 10.736, 2.556], [1.692, 9.804, 5.232], [7.873, 4.96, 8.409], [2.677, 1.079, 1.026], [5.482, 0.381, 8.35], [9.797, 1.767, 7.04], [2.091, 6.342, 1.338], [8.716, 7.876, 6.485], [4.047, 8.766, 5.274], [4.764, 7.547, 2.923], [4.544, 6.212, 5.013], [0.85, 7.805, 3.165], [8.528, 6.37, 1.245], [3.126, 4.504, 6.096], [3.968, 4.016, 3.622], [9.253, 7.233, 3.552], [10.139, 3.646, 8.473], [1.326, 2.725, 6.514], [3.215, 1.148, 9.354], [4.257, 10.284, 10.828], [10.858, 5.534, 2.341], [8.632, 4.578, 3.202], [9.819, 10.826, 1.329], [2.646, 3.916, 8.556], [10.375, 9.68, 4.045]], "Si": [[3.794, 0.859, 10.845], [6.732, 2.702, 5.784], [0.849, 2.469, 4.981], [4.977, 7.68, 4.527], [3.412, 5.142, 4.651], [6.436, 2.39, 0.796], [0.741, 10.599, 4.212], [9.491, 5.11, 8.477], [10.135, 7.496, 10.017], [5.108, 8.482, 1.644], [6.449, 5.222, 7.638], [1.26, 6.312, 2.692], [10.695, 9.89, 0.35], [3.568, 5.049, 9.251], [9.216, 3.21, 3.872], [1.933, 7.857, 8.751], [10.531, 8.07, 4.111], [3.964, 0.768, 7.959], [5.704, 5.042, 10.485], [7.119, 8.073, 6.441], [6.942, 0.049, 7.735], [9.297, 5.921, 2.578], [3.187, 6.516, 0.192], [8.62, 0.803, 1.845], [2.848, 9.291, 6.216], [7.618, 7.386, 0.358], [2.736, 3.292, 7.065]]}}, "notes_on_the_results": {"known_limit": "Over the 6 cells of amorphous Si₇₈B₂₂ oxynitride with 12% N, 3 of the 49 B atoms have only two neighbours. The learned potential's fast quench often leaves such atoms, so boron's coordination here, and the properties that depend on it, needn't be a real glass's."}, "run_times": ["melt and quench on the learned potential PET-MAD-S 1.6 (with VASP's single points, to correct its pressure), 6 runs (100 to 103 atoms): 5,930 to 8,132 s each on 4 vCPUs (AMD EPYC).", "r²SCAN+rVV10 relaxation in VASP, 6 runs (100 to 103 atoms): 277 to 643 s each on 16 vCPUs (AMD EPYC, Intel Xeon).", "r²SCAN response to a field in VASP, 4 runs (100 to 103 atoms): 939 to 1,726 s each on 16 vCPUs (AMD EPYC, Intel Xeon).", "r²SCAN response to a field in VASP (again, by damped steps, as the Born charges had missed their sum rule) (100 atoms): 1,096 s on 16 vCPUs (Intel Xeon).", "r²SCAN+rVV10 force constants in VASP, 4 runs (100 to 103 atoms): 443 to 1,444 s each on 16 vCPUs (AMD EPYC, Intel Xeon).", "r²SCAN+rVV10 elastic constants in VASP, 6 runs (100 to 103 atoms): 627 to 1,060 s each on 16 vCPUs (AMD EPYC, Intel Xeon).", "HSE06 levels in VASP, 4 runs (100 to 103 atoms): 96 to 189 s each on 16 vCPUs (AMD EPYC).", "r²SCAN optical spectrum in VASP, 4 runs (100 to 103 atoms): 392 to 732 s each on 16 vCPUs (AMD EPYC)."]}